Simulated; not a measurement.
{"title": "A matched pair for the selective deposition of Mo: Mo(CO)₆, with EtI as the inhibitor, on TiN(100) and on Al₂O₃", "precursor": "Mo(CO)₆ [hexacarbonylmolybdenum]", "inhibitor": "EtI [iodoethane]", "co-reactant": "H₂ [hydrogen]", "series": ["Selective deposition: Mo(CO)₆ [hexacarbonylmolybdenum], after each inhibitor, on two surfaces. The first is bare TiN(100), and the second is amorphous Al₂O₃ with 7.2 OH per nm²"], "method": "Plane-wave PAW DFT, on periodic slabs. Learned potentials quenched any glass and proposed the poses and paths, and r²SCAN+rVV10 refined the lowest, so it gives the structures, bond lengths and charges. The other functionals' energies are single points on those structures, with hybrids only where the slab has a gap. A lower pose or path may exist, and only a few sorts of first reaction were searched. On a layer those were up to three sorts at what is left of the surface, and one attack on the inhibitor.", "known_errors": "Such calculations failed our test of whether they predict a measured selectivity. A kinetic rule, which we fixed beforehand, turned their energies into a call of growth on one surface, on the other, or with no selectivity. It was right for 22 of 50 published cases (44%), where always saying “no selectivity” is right for 25. Of the 25 selective cases it got 6 and had 3 backwards, and it called 9 of the other 25 selective. Where all the functionals agreed it was right for 19 of 38. On 24 further cases it got 11, as does that same guess. This tests the slabs, the energies and that rule together, and says nothing of any one energy's accuracy. The simpler comparisons of rates that are given here weren't tested themselves, and neither they nor the methods' agreement should be read as a forecast of whether or where a film grows. Each surface is one small, ideal patch, which is taken to stay as it is. A rate is that of the most reactive site that was found, however scarce, so a face with few such sites can seem as reactive as one with many. Steps, grain boundaries, dirt, later reactions, the precursor's decomposition in the gas and the growth of nuclei are left out, so a ratio of first steps' rates isn't a film's selectivity. This method's transition states missed our check against measurements: r²SCAN+rVV10 put 18 of 19, mostly of small molecules on silicon and metals, lower against the gas than experiments do, and was off by 0.38 eV on average (76% of their mean size, or 3.7 decades in a rate at 250 °C), and rev-vdW-DF2 by 0.30 eV (59%). A second check judged r²SCAN+rVV10's mean errors by pass marks that we fixed beforehand. Its measurements are mostly of small molecules, and its desorptions mostly of weakly bound ones, near 200 K. The 55 free-energy barriers to desorption from metals were 22% off, mostly too high, which passes, but is no better than guessing one value for all (rev-vdW-DF2 was 30% off, mostly too low, and misses). Without Au and Ag r²SCAN+rVV10's error is 32%, which would miss. The 31 on bare oxides and graphite were 18% off, which passes (rev-vdW-DF2 was 29% off, and misses). The 20 prefactors of desorption were 1.5 decades off, mostly too high, which only just passes, but is no better than guessing one value for all. The 16 free-energy barriers to a first reaction on metals were 26% off, mostly too low, which misses (rev-vdW-DF2 was 26% off, mostly too low, and misses). The 14 free-energy barriers to a layer's decomposition on metals were 51% off, mostly too high, which misses, and is no better than guessing one value for all (rev-vdW-DF2 was 50% off, and misses). The worst was four times too high, in a perfect layer that left its fragments no free site, and 3 more layers gave no value. The 10 chances that a precursor reacts at a collision were 4.2 decades off, too high in 8, which misses, and is no better than guessing one value for all (rev-vdW-DF2 was 4.0 decades off, too high in 8, and misses). About half of those references are our estimates from the dose that saturates a face, whereas the calculation is for its best site. The 12 chances that H₂ or CH₄ reacts at a collision with a metal were 1.6 decades off, too high in 12, which passes (rev-vdW-DF2 was 1.0 decades off, too high in 10, and passes). The 43 full layers' densities were 27% off, which misses. On metals the outcome was right for 42 of 43 molecules that react on heating, and 18 of 27 that leave whole, which misses. Another 5 of its slowest cases hadn't ended. No rate was checked for a precursor of Mo, Ru or Hf, on a native oxide, or for any precursor on a layer. The Al₂O₃ slab isn't in its lowest form. The values here count from the slab as it was prepared, unless they say otherwise.", "definitions": "Energies are electronic ones, in eV, with no zero-point term. A binding energy, a top and a reaction energy count from the surface and the molecule apart, and are negative where they lie lower. A reaction's top is its highest saddle, or what stands in for one, and its products may lie higher still. Its barrier is that top above the whole molecule's bound state, as it's given. No barrier was searched between that state and the gas or a path's start, so the desorption barrier is taken as the binding's size. A reaction's values are those of the site where its path was followed, and its product may lie lower at another. A table of the fastest reaction's rates takes each method's own fastest at each temperature. But on a layer each reaction's way in from the gas was followed too, and gives the top where it's the harder step. A layer's loss counts from the intact layer, with any co-reactant apart. It's that of one of the better-held molecules, so a weaker one may go sooner, and the last ones later. A method that has no value for it is given r²SCAN+rVV10's in the fates. Those and the uptakes are a freshly dosed layer's, before any co-reactant. A star marks what is bound to the surface, and ·H a molecule or ligand that has taken up a hydrogen.", "rates": {"about": "Rates are by transition-state theory, from each named method's energies on r²SCAN+rVV10's structures, with a value for each temperature. The spread is the range of the methods' logarithms. rev-vdW-DF2 and optB88-vdW are close kin, so their agreement shows little. Gases are ideal, with their translation, rigid rotation, symmetry number and spin. Calculated vibrations are r²SCAN+rVV10's harmonic ones, of the whole molecule and of the surface's light atoms that it engages. A small imaginary one counts as real, and any under 50 cm⁻¹ is raised to that. Estimated vibrations come from a rule of ours, which turns a gas's rigid motions into soft vibrations and is fitted to calculated ones, so their prefactors are only typical ones. On 919 calculated states, most of them outside that fit, it misses the free energy's thermal part by 12% on average (about 13-fold in a rate at 280 °C), and by far more with bulky ligands, so it's shifted to match a like calculated state where there is one. For a bulky precursor that is bonded or reacting on an insulator's layer, that shift instead comes from fits of ours to how tightly its structure is held, made on about 4,000 calculated states. With each face left out in turn, they miss those states' thermal part by 5% on average (about threefold in a rate at 250 °C). They're less sure in the most crowded states, and at a top that is no saddle. On a conductor's layer the same fits are used, and are less sure, since they were made on insulators. They're corrected there by half of their mean miss on the clean face, for that precursor or else for others. Every site is taken to cover 0.2 nm², to match the calculated one, to ignore its neighbours and to trap each molecule that strikes it while it's empty. Desorption follows from that by detailed balance. “At once” marks a constant over kT/h, about 10¹³ s⁻¹, where this theory fails and no spread is given. A reaction's rate is how fast an unreacted site is converted for good, if that were its only reaction. A product can fall back until its by-product leaves, or until a further step uses it up, which is assumed to take a second. Only the time that a site spends unreacted is counted, so a rate can exceed that step's. A reaction with no barrier, whose product lies below the bound molecule, is taken straight from the gas, with no wait as that molecule, so its rate is an upper limit. A layer's group that leaves as a molecule counts as lost only once it's in the gas. The rate includes the wait for a molecule, so it can't exceed the collisions, and methods that all reach that limit may still differ on the barrier. Tunnelling, other conformers and a weakly bound molecule's free gliding are left out, so the spread isn't the whole error. These are single steps on an ideal face, and not rates of growth.", "celsius": [150, 250, 350], "pressures_Pa": {"precursor": 10, "inhibitor": 100, "co-reactant": 100}}, "surfaces": {"TiN(100)": {"is": "bare TiN(100)", "work_function_eV": {"r²SCAN+rVV10": 2.79}}, "Al₂O₃": {"is": "amorphous Al₂O₃ with 7.2 OH per nm²", "note": "This is one patch of 1.1 nm² of one glass, whose sites differ from each other and from other patches'.", "slab's_band_edges_from_the_vacuum_eV": {"r²SCAN+rVV10": {"highest_filled": -6.72, "lowest_empty": -2.14}, "HSE06-D3(BJ)": {"highest_filled": -7.6, "lowest_empty": -1.92}}}}, "precursor_on_the_clean_surfaces": {"TiN(100)": {"cell": "1.16 nm², 104 atoms before the gas, 3×3 k-points and 540 eV", "whole_molecule": {"held_by": "2 bonds between its C and the face's Ti and 4 bonds between its O and the face's Ti", "shortest_distances_Å": {"its C to the face's Ti": 2.12, "its O to the face's Ti": 2.11}, "its_most_stretched_bond": "Mo–C, by 9%", "bader_charge_of_the_bound_molecule_e": -1.31, "binding_energy_eV": {"r²SCAN+rVV10": -1.66, "rev-vdW-DF2": -1.1, "optB88-vdW": -1.33, "spread": "0.56 eV (34%)"}, "vibrations": "calculated", "desorption": {"log10_prefactor_per_second_at_250_C": 19.5, "log10_rate_constant_per_second": {"r²SCAN+rVV10": [0.3, 4.0, 6.5], "rev-vdW-DF2": [7.0, 9.4, 11.0], "optB88-vdW": [4.2, 7.2, 9.1], "spread": [6.7, 5.4]}}}, "fastest_reaction_by_r²SCAN+rVV10_at_250_C": {"equation": "Mo(CO)₆ → Mo(CO)₅* + CO* (one of its paths)", "doubts": ["Some of these results are doubtful; see the notes after them."], "sort": "scission of its Mo–CO bond", "lengths_at_its_top_Å": {"Mo–C, parting": 2.5}, "bader_charge_of_the_gas's_atoms_at_its_end_e": -1.59, "reaction_energy_eV": {"r²SCAN+rVV10": -2.49, "rev-vdW-DF2": -1.81, "optB88-vdW": -2.11, "spread": "0.68 eV (27%)"}, "vibrations": "calculated", "log10_prefactor_per_second_at_250_C": 13.7, "notes_on_the_results": {"doubts": ["Its saddle is DFT's version of a proposed path's top, and wasn't joined to the reactants and the product, so a higher one may lie on the way.", "Its reaction energy is that of a lower form of the product, to which no way was calculated."]}}, "other_reactions": [{"equation": "Mo(CO)₆ → MoC₆O₆*, with new covalent bonds", "no_result": "DFT followed it, but its top, its product or its rate was unsound, so its values are left out. As calculated it wasn't clearly faster than those that are given, though it might be."}, {"equation": "Mo(CO)₆ → Mo(CO)₅* + CO* (one of its paths)", "doubts": ["Some of these results are doubtful; see the notes after them."], "r²SCAN+rVV10": {"reaction_energy_eV": -2.49}, "notes_on_the_results": {"doubts": ["Its saddle is very loose, or another motion's.", "Its reaction energy is that of a lower form of the product, to which no way was calculated."]}}]}, "Al₂O₃": "It isn't given here."}, "inhibitor_on_the_clean_surfaces": {"TiN(100)": {"cell": "1.16 nm², 104 atoms before the gas, 3×3 k-points and 510 eV", "whole_molecule": {"held_by": "1 bond between its I and the face's Ti", "shortest_distances_Å": {"its I to the face's Ti": 3.06}, "bader_charge_of_the_bound_molecule_e": -0.04, "binding_energy_eV": {"r²SCAN+rVV10": -0.71, "rev-vdW-DF2": -0.6, "optB88-vdW": -0.7, "spread": "0.11 eV (15%)"}, "vibrations": "calculated", "desorption": {"log10_prefactor_per_second_at_250_C": 16.2, "log10_rate_constant_per_second": {"r²SCAN+rVV10": [8.9, 10.3, 11.2], "rev-vdW-DF2": [10.1, 11.3, 12.1], "optB88-vdW": [8.9, 10.3, 11.2], "spread": [1.2, 1.0, 0.9]}}}, "fastest_reaction_by_r²SCAN+rVV10_at_250_C": {"equation": "EtI → I* + C₂H₅*", "doubts": ["Some of these results are doubtful; see the notes after them."], "sort": "scission of its C–I bond", "bader_charge_of_the_gas's_atoms_at_its_end_e": -1.14, "reaction_energy_eV": {"r²SCAN+rVV10": -2.24, "rev-vdW-DF2": -1.73, "optB88-vdW": -1.95, "spread": "0.51 eV (23%)"}, "vibrations": "calculated", "notes_on_the_results": {"doubts": ["No barrier was found on the path to its product, so its rate is an upper limit."]}}, "other_reactions": [{"equation": "EtI → C₂H₄I* + H*, by C–H scission, with the H going to the face's N", "doubts": ["Some of these results are doubtful; see the notes after them."], "r²SCAN+rVV10": {"reaction_energy_eV": 0.12}, "notes_on_the_results": {"doubts": ["At 250 °C its product mostly falls back.", "Another proposed path, which might be lower, came to nothing in DFT."]}}]}, "Al₂O₃": {"cell": "1.11 nm², 111 atoms before the gas, 1×1 k-points and 540 eV", "whole_molecule": {"held_by": "1 bond between its I and the face's Al", "shortest_distances_Å": {"its I to the face's Al": 3.13}, "bader_charge_of_the_bound_molecule_e": 0.04, "binding_energy_eV": {"r²SCAN+rVV10": -0.66, "rev-vdW-DF2": -0.6, "optB88-vdW": -0.76, "HSE06-D3(BJ)": -0.77, "ωB97M-V": -0.71, "spread": "0.17 eV (26%)"}, "vibrations": "calculated", "desorption": {"log10_prefactor_per_second_at_250_C": 16.4, "log10_rate_constant_per_second": {"r²SCAN+rVV10": [9.9, 11.2, 12.0], "rev-vdW-DF2": [10.6, 11.8, 12.5], "optB88-vdW": [8.7, 10.2, 11.2], "HSE06-D3(BJ)": [8.5, 10.1, 11.1], "ωB97M-V": [9.3, 10.7, 11.6], "spread": [2.1, 1.7, 1.4]}}}, "fastest_reaction_by_r²SCAN+rVV10_at_250_C": {"equation": "O–H* + EtI → O–C₂H₅* + HI", "sort": "exchange of its I with the face's O–H", "lengths_at_its_top_Å": {"O–H, parting": 1.48, "C–I, parting": 3.82, "H–I, forming": 1.75, "C–O, forming": 1.41}, "desorption_barrier_of_the_by_product_eV": {"r²SCAN+rVV10": 0.21, "rev-vdW-DF2": 0.17, "optB88-vdW": 0.25, "HSE06-D3(BJ)": 0.31, "ωB97M-V": 0.18, "spread": "0.14 eV (67%)"}, "vibrations": "calculated", "log10_prefactor_per_second_at_250_C": 12.0}, "other_reactions": [{"equation": "EtI → I* + C₂H₅*", "doubts": ["Some of these results are doubtful; see the notes after them."], "r²SCAN+rVV10": {"reaction_energy_eV": -0.35}, "notes_on_the_results": {"doubts": ["At 250 °C its product mostly falls back.", "Its reaction energy is that of a lower form of the product, to which no way was calculated."]}}]}}, "inhibitor_layers": {"TiN(100)": {"form": "a layer of C₂H₅ and I from EtI, held by C–Ti bonds (EtI → C₂H₅* + I*)", "doubts": ["Some of these results are doubtful; see the notes after them."], "molecules_in_the_cell": 3, "molecules_per_nm2": 1.7, "height_Å": 3.8, "bonds_to_the_face_of_its_largest_fragment": {"C–Ti": {"for_each_molecule": 1.0, "mean_Å": 2.13}}, "share_of_the_face_hidden_from_above": 0.53, "widest_opening_from_above_Å": 5.0, "widest_opening_with_one_missing_Å": 8.2, "energy_of_adding_the_first_eV": {"r²SCAN+rVV10": -2.29, "rev-vdW-DF2": -1.78, "optB88-vdW": -1.99, "spread": "0.51 eV (22%)"}, "loss_by_heat": {"equation": "C₂H₅* → C₂H₄ + H*", "doubts": ["Some of these results are doubtful; see the notes after them."], "reaction_energy_with_the_by_product_in_the_gas_eV": {"r²SCAN+rVV10": 1.78, "rev-vdW-DF2": 1.58, "optB88-vdW": 1.63, "spread": "0.20 eV (11%)"}, "vibrations": "calculated", "log10_rate_per_molecule_per_second": {"r²SCAN+rVV10": [-2.4, 1.0, 3.1], "rev-vdW-DF2": [-0.3, 2.5, 4.2], "optB88-vdW": [-0.7, 2.3, 4.2], "spread": [2.1, 1.5, 1.1]}, "notes_on_the_results": {"doubts": ["The layer is crowded, in that its weakest molecule gains 0.3 eV less than a lone one in r²SCAN+rVV10. Any one molecule's loss can relieve that, so a fast loss may only thin the layer."]}}, "loss_by_H₂": {"equation": "C₂H₅* + H₂ → C₂H₆ + H*", "doubts": ["Some of these results are doubtful; see the notes after them."], "reaction_energy_with_the_by_product_in_the_gas_eV": {"r²SCAN+rVV10": -0.04, "rev-vdW-DF2": -0.06, "optB88-vdW": 0.03, "spread": "0.09 eV"}, "vibrations": "calculated", "log10_rate_per_molecule_per_second": {"r²SCAN+rVV10": [-1.2, -0.5], "rev-vdW-DF2": [-2.4, -1.4, -0.6], "optB88-vdW": [-3.2, -2.0, -1.2]}, "notes_on_the_results": {"doubts": ["The layer is crowded, in that its weakest molecule gains 0.3 eV less than a lone one in r²SCAN+rVV10. Any one molecule's loss can relieve that, so a fast loss may only thin the layer."]}}, "notes_on_the_results": {"doubts": ["The program warned of the cell with 1 molecule (density in vacuum).", "The program warned of the cell with 2 molecules (density in vacuum).", "The program warned of the cell with 3 molecules (density in vacuum).", "The program warned of the cell with 4 molecules (density in vacuum)."]}}}, "precursor_on_a_full_layer": {"TiN(100)": {"note": "These take the layer as given, though r²SCAN+rVV10 doesn't show it to stay at 250 or 350 °C.", "cell": "1.78 nm², with 184 atoms in the slab and its layer, 2×2 k-points and a cutoff of 540 eV", "not_searched": ["No attack on the inhibitor was searched, since none of the usual sorts suits it and this precursor.", "The clean face's reaction Mo(CO)₆ → MoC₆O₆*, with new covalent bonds wasn't searched here."], "whole_molecule": {"held_by": "bonding of its O to the face's Ti", "shortest_distances_Å": {"its O to the face's Ti": 2.31}, "height_of_its_Mo_above_the_undisturbed_layer's_highest_heavy_atom_Å": 1.4, "bader_charge_of_the_bound_molecule_e": -0.12, "binding_energy_eV": {"r²SCAN+rVV10": -1.4, "rev-vdW-DF2": -1.05, "optB88-vdW": -1.34, "spread": "0.35 eV (25%)"}, "vibrations": "estimated", "desorption": {"log10_rate_constant_per_second": {"r²SCAN+rVV10": [1.9, 4.9, 6.9], "rev-vdW-DF2": [6.0, 8.2, 9.7], "optB88-vdW": [2.6, 5.5, 7.4], "spread": [4.1, 3.3, 2.8]}}}, "fastest_reaction_by_r²SCAN+rVV10_at_250_C": {"equation": "Mo(CO)₆ → Mo(CO)₅* + CO*", "doubts": ["Some of these results are doubtful; see the notes after them."], "sort": "scission of its Mo–CO bond", "lengths_at_its_top_Å": {"Mo–C, parting": 2.49}, "reaction_energy_eV": {"r²SCAN+rVV10": -1.25, "rev-vdW-DF2": -0.89, "optB88-vdW": -1.17, "spread": "0.36 eV (29%)"}, "vibrations": "estimated", "log10_prefactor_per_second_at_250_C": 11.8, "notes_on_the_results": {"doubts": ["By r²SCAN+rVV10 at 250 °C its product mostly falls back, so its rate rests on the assumed further step, and would be higher if that is quicker.", "The search moved inhibitors by up to 2.9 Å across the face, and the energies include that. No barrier to those moves was calculated, so the layer may block more than this shows."]}}}}, "precursor_on_a_layer_with_one_molecule_missing": {"TiN(100)": {"note": "These take the layer as given, though r²SCAN+rVV10 doesn't show it to stay at 250 or 350 °C.", "cell": "1.78 nm², with 176 atoms in the slab and its layer, 2×2 k-points and a cutoff of 540 eV", "not_searched": ["No further reaction was searched, since in the learned potential the precursor reacts freely with the face itself."], "whole_molecule": {"held_by": "bonding of its C to the face's Ti and bonding of its O to the face's Ti", "shortest_distances_Å": {"its O to the face's Ti": 2.09, "its C to the face's Ti": 2.15}, "height_of_its_Mo_above_the_undisturbed_layer's_highest_heavy_atom_Å": 0.7, "bader_charge_of_the_bound_molecule_e": -1.13, "binding_energy_eV": {"r²SCAN+rVV10": -1.47, "rev-vdW-DF2": -0.97, "optB88-vdW": -1.26, "spread": "0.50 eV (34%)"}, "vibrations": "estimated", "desorption": {"log10_prefactor_per_second_at_250_C": 18.7, "log10_rate_constant_per_second": {"r²SCAN+rVV10": [5.4, 7.5], "rev-vdW-DF2": [8.1, 10.2, 11.5], "optB88-vdW": [4.7, 7.4, 9.2]}}}}, "Al₂O₃": {"cell": "1.11 nm², with 135 atoms in the slab and its layer, 1×1 k-points and a cutoff of 540 eV", "not_searched": ["No attack on the inhibitor was searched, since none of the usual sorts suits it and this precursor."], "whole_molecule": {"held_by": "hydrogen bonding of its O to the face's H", "shortest_distances_Å": {"its O to the face's H": 2.11}, "height_of_its_Mo_above_the_undisturbed_layer's_highest_heavy_atom_Å": 2.1, "bader_charge_of_the_bound_molecule_e": -0.04, "binding_energy_eV": {"r²SCAN+rVV10": -0.59, "rev-vdW-DF2": -0.46, "optB88-vdW": -0.75, "HSE06-D3(BJ)": -0.61, "ωB97M-V": -0.65, "spread": "0.29 eV (49%)"}, "vibrations": "estimated", "desorption": {"log10_prefactor_per_second_at_250_C": 16.4, "log10_rate_constant_per_second": {"r²SCAN+rVV10": [10.7, 11.8, 12.5], "rev-vdW-DF2": [12.2, "at once", "at once"], "optB88-vdW": [8.9, 10.3, 11.3], "HSE06-D3(BJ)": [10.4, 11.6, 12.4], "ωB97M-V": [10.0, 11.2, 12.0], "spread": [3.3, null, null]}}}}}, "run_times": {"about": "Measured hours of all the calculations that this pair draws on, most of which other records share. A card is a GPU.", "programs": ["dft", "dft", "PET-MAD-S 1.6.0", "simple-dftd3 1.7"], "r²SCAN+rVV10": {"core_hours": 2636.49, "card_hours": 0.23}, "rev-vdW-DF2": {"core_hours": 139.57}, "optB88-vdW": {"core_hours": 144.98}, "HSE06-D3(BJ)": {"core_hours": 56.03, "card_hours": 0.01}, "ωB97M-V": {"core_hours": 157.49, "card_hours": 0.02}, "searches, and other runs": {"core_hours": 723.34, "card_hours": 0.28}}}